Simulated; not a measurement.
{"formula": "AlP3O9", "space_group": "P2_1/c", "property": "electric field gradients and quadrupole couplings", "method": {"name": "r²SCAN", "program": "dft", "known_error": "In our tests on 74 crystals, 83 quadrupole couplings of various elements lay typically 10% from the measured ones, and within 25% four times in five, though small ones can be far off."}, "notes": ["The gradients are for atoms at rest. Vzz is the tensor's principal value of largest size. A coupling is the size of eQVzz/h, for the isotope's tabulated quadrupole moment Q (Stone, IAEA, INDC(NDS)-0833, 2021). A site's number counts its element's sites in the structure's order.", "The remaining notes are on the crystal's structure and ground state.", "The gap in r²SCAN is typically 20 to 30% too narrow, by our tests."], "values": {"sites": {"Al": {"Vzz_1e21_V_per_m2": -0.31, "asymmetry": 0.52, "Vzz_axis": "at 71° to its shortest bond (to O)", "isotope": "27Al", "quadrupole_coupling_size_MHz": 1.1, "highest_NQR_line_MHz": 0.316}, "P1": {"Vzz_1e21_V_per_m2": -6.62, "asymmetry": 0.53}, "P2": {"Vzz_1e21_V_per_m2": -6.9, "asymmetry": 0.58}, "P3": {"Vzz_1e21_V_per_m2": -7.39, "asymmetry": 0.42}, "O1": {"Vzz_1e21_V_per_m2": 9.79, "asymmetry": 0.22, "isotope": "17O", "quadrupole_coupling_size_MHz": 6.06, "highest_NQR_line_MHz": 1.8}, "O2": {"Vzz_1e21_V_per_m2": 9.79, "asymmetry": 0.23, "isotope": "17O", "quadrupole_coupling_size_MHz": 6.06, "highest_NQR_line_MHz": 1.8}, "O3": {"Vzz_1e21_V_per_m2": 14.4, "asymmetry": 0.22, "isotope": "17O", "quadrupole_coupling_size_MHz": 8.88, "highest_NQR_line_MHz": 2.64}, "O4": {"Vzz_1e21_V_per_m2": 9.79, "asymmetry": 0.2, "isotope": "17O", "quadrupole_coupling_size_MHz": 6.06, "highest_NQR_line_MHz": 1.8}, "O5": {"Vzz_1e21_V_per_m2": 10.2, "asymmetry": 0.06, "isotope": "17O", "quadrupole_coupling_size_MHz": 6.34, "highest_NQR_line_MHz": 1.9}, "O6": {"Vzz_1e21_V_per_m2": 9.82, "asymmetry": 0.16, "isotope": "17O", "quadrupole_coupling_size_MHz": 6.08, "highest_NQR_line_MHz": 1.81}, "O7": {"Vzz_1e21_V_per_m2": 13.5, "asymmetry": 0.41, "isotope": "17O", "quadrupole_coupling_size_MHz": 8.34, "highest_NQR_line_MHz": 2.43}, "O8": {"Vzz_1e21_V_per_m2": 9.84, "asymmetry": 0.17, "isotope": "17O", "quadrupole_coupling_size_MHz": 6.09, "highest_NQR_line_MHz": 1.82}, "O9": {"Vzz_1e21_V_per_m2": 13.3, "asymmetry": 0.37, "isotope": "17O", "quadrupole_coupling_size_MHz": 8.22, "highest_NQR_line_MHz": 2.4}}}, "structure": {"cell": {"a": 6.108, "b": 15.115, "c": 8.218, "beta": 105.13}, "sites": [["Al", "4e", 0.1149, 0.1381, 0.3768], ["P", "4e", 0.1451, 0.0443, 0.718], ["P", "4e", 0.2013, 0.1627, 0.017], ["P", "4e", 0.4154, 0.6128, 0.2096], ["O", "4e", 0.0548, 0.0151, 0.3395], ["O", "4e", 0.0655, 0.1542, 0.142], ["O", "4e", 0.1497, 0.0764, 0.9024], ["O", "4e", 0.1652, 0.1216, 0.6111], ["O", "4e", 0.1746, 0.2416, 0.9076], ["O", "4e", 0.1945, 0.6581, 0.1447], ["O", "4e", 0.3743, 0.5121, 0.2536], ["O", "4e", 0.4226, 0.1148, 0.3972], ["O", "4e", 0.4656, 0.1523, 0.1084]], "relaxed_in": "r²SCAN", "starting_structure": "a measured one from the Crystallography Open Database"}, "ground_state": {"method": "r²SCAN", "program": "dft", "energy_above_hull_meV_per_atom": 0, "magnetic_order": "none"}, "notes_on_the_results": {"notes": ["By Löwdin's projections, Al's p orbital along the axis of Vzz holds 0.40 electrons, and the two across it 0.40 each on average. These counts move charge from anions to cations, so they compare only between sites with like neighbours, and to about 0.03 electron. In our tests an imbalance of under 0.2 electron followed the gradient poorly."]}, "run_times": {"this_property": ["r²SCAN single point with electric field gradients (52 atoms, 60 k-points): 29 s on 16 vCPUs (Intel Xeon).", "r²SCAN single point (52 atoms, 60 k-points): 36 s on 16 vCPUs (AMD EPYC).", "Together these used 17 vCPU-minutes."]}}